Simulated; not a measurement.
{"formula": "Ni8AlAs2", "space_group": "Immm", "property": "optical response and colour of a metal", "method": {"name": "r²SCAN", "program": "dft", "known_error": "In our tests on 21 metals, its reflectance near 633 nm missed the measured one by 4 percentage points in the median, but by 19 to 28 in copper, TiN and AuAl₂, and in an earlier test by 38 in VN."}, "notes": ["The spectrum is that of independent particles, without local fields or spin–orbit coupling. The free electrons' damping isn't calculated, but taken as 0.1 eV. The transitions between bands are smeared by 0.1 eV, and their lifetimes, which would smooth peaks and dips, are left out.", "A reflectance is a flat surface's at normal incidence, and the colour is that of its mirror reflection in daylight. They and ε are means over polarisations. The film is free-standing and has that mean ε, and the sunlight is AM1.5G. The sphere is far smaller than the wavelength, and a value for a range is a mean over photon energy.", "The lowest plasmon is taken as the first energy at which ε₁ rises through zero with an ε₂ under 2, or under 5 if that zero is sharp. The strongest peak of energy loss can lie far higher. Over 8 eV ε₁ often grazes zero, so the plasmon can be many eV wide, and another zero could have counted. Its energy hasn't been tested against measurement."], "structure": {"cell": {"a": 3.597, "b": 6.499, "c": 10.93}, "sites": [["Ni", "4g", 0, 0.2855, 0], ["Ni", "4i", 0, 0, 0.1514], ["Ni", "8l", 0, 0.2337, 0.3342], ["Al", "2b", 0, 0.5, 0.5], ["As", "4j", 0.5, 0, 0.3254]], "relaxed_in": "r²SCAN", "starting_structure": "a calculated one from the Alexandria database"}, "values": {"unscreened_plasma_energy_of_free_electrons_eV": 3.55, "least_unscreened_plasma_energy_over_polarisations_eV": 2.84, "polarisation_of_plasmon_and_onset": "along b", "lowest_plasmon_eV": 18.99, "interband_onset_eV": null, "reflectance_percent": {"450 nm": 46, "550 nm": 57, "633 nm": 60, "650 nm": 61}, "permittivity_at_633_nm": {"ε1": -7.1, "ε2": 17}, "interband_ε2": {"0.5 eV": 71, "0.75 eV": 68, "1 eV": 50, "1.25 eV": 35, "1.5 eV": 29, "2 eV": 17, "3 eV": 10, "5 eV": 6.9}, "plasmonic_quality_−ε1/ε2_at_633_nm": 0.41, "colour_CIELAB": {"L*": 80, "a*": -1, "b*": 10, "C*": 10}, "sunlight_absorbed_by_an_opaque_piece_percent": 38, "daylight_through_a_10_nm_film_percent": 29, "width_of_hyperbolic_range_eV": 0.0, "absorption_of_a_small_sphere_in_water_um2_per_um3": {"400 to 700 nm": 21, "700 to 1350 nm": 4.3}, "mean_interband_ε2_from_800_to_2500_nm": 50}, "ground_state": {"method": "r²SCAN", "program": "dft", "energy_above_hull_meV_per_atom": 39, "magnetic_order": "none"}, "notes_on_the_results": {"notes": ["The free electrons' plasma energy is 3.55 eV (2.8 along a, 4.3 along b and 3.4 along c). The plasmon is given for light polarised along b, where the crystal conducts best. That polarisation's ε₁ first rises through zero at 4.40 eV, but with an ε₂ of 7.4 that is too damped to count as a plasmon. The lowest zero that is sharp, or has little loss, is the plasmon at 18.99 eV.", "For light polarised along b, the ε₂ of the transitions between bands is already over 1 at 0.3 eV, the lowest energy that is looked at, so no onset is given. A clear window, in which it stays under 1 just above the plasmon, is looked for only where the plasmon lies under 5 eV.", "At 633 nm, depending on the polarisation, it reflects 56% along a, 65% along b and 61% along c, a contrast of 10 points by the unrounded values.", "The absorption of a small sphere of it in water has no strong, clear peak between 0.5 and 5 eV, but rises to 57 μm² per μm³ by 5 eV. The sphere's plasmon needs ε₁ near −3.5 and a small ε₂.", "From 3.52 eV to 4.39 eV, ε₁ is negative for one polarisation and positive for another, and that is the widest of several such stretches. But to count as hyperbolic it has to be larger in size than ε₂ in both, and no such range is 0.05 eV wide. Within that stretch it comes nearest at 3.68 eV, where ε is 0.15 + 7.0i along a, −0.69 + 9.2i along b and 0.93 + 7.0i along c."]}, "run_times": {"this_property": ["r²SCAN single point with independent-particle optics (11 atoms, 480 k-points, 240-point k-mesh for the optics, 172 bands, k·p interpolation between the k-points): 2.4 min on 4 vCPUs (AMD EPYC)."]}}